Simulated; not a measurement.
{"material": "amorphous SiO₂/largely crystalline HfO₂ with an oxide layer of 50% Ac and 50% Ge", "family": "dipole layers between amorphous silica and largely crystalline hafnia", "design": {"dopant": "Ge", "codopant": "Ac", "share": 50}, "added_cations_1e14_per_cm2": {"Ac": 3.63, "Ge": 3.63}, "method": "Learned potentials made this structure. NEP89 quenched the two films, and PET-MAD relaxed them, and then, with every mass set to 25 u, melted the middle of the stack at 5000 K, held it at 3200 K for 4.5 ps, cooled it to 1400 K in 9 ps and then to 100 K, and relaxed it. r²SCAN at 500 eV (PAW, Γ point, dipole correction) then relaxed it for up to 12 steps, towards 0.12 eV/Å. Atoms tagged 0 stayed where the potentials put them, and those tagged 2 moved as one body. The undoped stacks' and crystalline oxides' values were calculated beforehand in the DFT code, with the same PAW files. A threshold shift is the vacuum step of a blank, which is the same stack with a layer of HfO₂, less this stack's.", "check_against_measurements": "This method missed its check: for six elements, differences between mean shifts were 0.32 V off, where 0.25 was allowed and predicting no change gives 0.44. That supports a large change's direction, and not its size. The other quantities are unchecked. No measured shift was compared for Ac. No measured shift was compared for Ge.", "limits": "There is no silicon channel, gate metal or fixed charge, and the layer was put at the interface by hand. The potentials have no explicit long-range electrostatics. PET-MAD's energies favour large dipoles more than r²SCAN's do, so it probably exaggerates differences between layers. The slab's free faces can set its gap. The melt's height is fixed by an assumed volume for each oxide, which the added thickness mostly repeats.", "note": "This is one small glass. Its step scatters from glass to glass by 0.6 to 1.2 V, depending on the layer, so only the mean of many is a prediction. A state's shares are as the DFT code divides it among the atoms, and another division would give other shares.", "zero_of_the_shifts": "The blank only adds HfO₂ to HfO₂, which should shift nothing, yet its vacuum step lies 0.26 ± 0.05 V from that of the stack with no layer, for an unknown cause. So the zero of these shifts is unsure by about that much, and those from the blank were mostly more negative than the measured ones.", "threshold_shift_of_all_cells_V": {"mean": -0.442, "standard_error": 0.082, "cells": 124, "mean_from_the_stack_with_no_layer": -0.177}, "r2SCAN": {"vacuum_step_hafnia_less_silica_eV": -1.129, "slab_gap_eV": 3.841, "highest_filled_state_shares": {"Si": 0.0, "O": 0.96, "Hf": 0.0, "Ge": 0.02, "Ac": 0.02}, "lowest_empty_state_shares": {"Si": 0.0, "O": 0.46, "Hf": 0.48, "Ge": 0.04, "Ac": 0.01}, "threshold_shift_V": -0.712, "largest_force_left_eV_per_angstrom": 0.095, "dopants": {"Ac": {"effective_coordination_number": 5.88, "oxygen_bond_angstrom": 2.543, "share_of_its_oxygens_on_Si": 0.5, "share_of_its_oxygens_on_Hf": 0.44}, "Ge": {"effective_coordination_number": 4.18, "oxygen_bond_angstrom": 1.791, "share_of_its_oxygens_on_Si": 0.12, "share_of_its_oxygens_on_Hf": 0.62}}, "Si_O_Si_bridges": 43, "oxygens_on_one_Si": 10, "O_O_bonds": 0}, "structure_from_the_learned_potentials": {"cell_angstrom": [10.5, 10.5, 30.0], "elements": "Si O O O O Si Si O O O Si O Si O O Si Si O Si Si O O O O O O O Si O O Si O O O O O O O Si O Si Si O O Si O Si O O O O Si O O O O Si O O O Si O O Si O O Si O O Si Si Si O O O O Hf O O Hf Hf O O O O O Hf O O O O O Hf O O O Hf O O O O O O Hf O O Hf Hf Hf O O O O O Hf O O Hf Hf Hf O O Hf O O Hf O O O O Hf Hf O O Hf O Hf O Hf Hf O Hf Hf O O Ge Ac O O Ge O O O Ac Ge O Ac Ac O O O O O Ge O O", "tags": "1111101001001000110101010100110100111100100110101001001000011110010110111121112112111211121211222122111121221212211111122222212121221122221222221111111111111111111111", "positions_angstrom": [[6.891, 3.972, 12.398], [4.962, 6.705, 15.557], [1.607, 6.436, 12.309], [0.652, 9.44, 12.448], [7.94, 4.824, 13.317], [1.683, 9.349, 6.123], [9.108, 7.083, 9.769], [3.358, 4.165, 8.718], [4.925, 0.256, 5.88], [8.476, 8.511, 10.224], [9.61, 0.079, 6.307], [5.833, 0.377, 8.347], [3.136, 1.75, 11.474], [0.012, 7.313, 8.999], [5.95, 8.423, 5.551], [5.747, 9.278, 8.617], [8.422, 2.207, 10.217], [0.679, 1.007, 13.995], [7.364, 8.308, 6.395], [5.229, 2.031, 13.724], [2.105, 6.207, 7.966], [0.043, 4.332, 12.253], [8.967, 1.576, 6.129], [5.398, 0.518, 14.242], [4.511, 8.769, 7.672], [6.003, 9.237, 10.234], [7.072, 8.589, 7.978], [4.584, 9.181, 6.077], [8.04, 0.682, 10.732], [2.848, 0.227, 11.916], [1.116, 0.447, 8.428], [4.214, 2.293, 12.508], [8.209, 4.13, 6.819], [3.106, 8.949, 5.4], [10.005, 6.305, 13.843], [3.964, 7.356, 12.786], [7.565, 3.374, 11.012], [7.338, 9.457, 12.523], [8.014, 2.541, 7.051], [8.266, 6.064, 8.719], [0.712, 9.874, 14.027], [0.682, 6.831, 7.594], [0.907, 7.991, 6.516], [1.838, 2.673, 11.572], [7.492, 9.613, 10.932], [1.533, 2.036, 8.413], [0.66, 3.588, 10.966], [8.243, 2.182, 8.623], [1.31, 4.757, 10.014], [2.145, 10.183, 7.434], [6.48, 2.259, 6.643], [1.704, 9.784, 11.266], [10.131, 0.107, 7.864], [10.202, 5.732, 6.938], [5.509, 4.732, 12.462], [7.892, 6.78, 6.226], [8.597, 5.654, 7.17], [3.987, 2.076, 7.453], [8.492, 9.428, 5.987], [9.532, 6.437, 11.2], [8.605, 5.731, 14.483], [3.521, 6.238, 10.409], [9.996, 2.601, 10.418], [5.31, 1.259, 7.084], [0.48, 10.253, 5.429], [3.663, 1.832, 9.965], [3.064, 2.584, 8.651], [1.084, 10.477, 9.969], [2.422, 8.442, 10.783], [2.675, 5.5, 9.286], [2.913, 7.163, 11.616], [0.041, 5.936, 12.363], [7.193, 2.511, 20.436], [3.764, 0.08, 20.851], [1.94, 9.211, 22.787], [2.39, 1.44, 16.21], [8.745, 8.447, 16.192], [9.797, 9.442, 14.686], [8.938, 9.211, 22.785], [3.68, 9.245, 19.266], [1.866, 6.757, 20.475], [3.69, 8.885, 24.599], [1.986, 8.118, 19.001], [4.196, 4.849, 17.527], [0.18, 2.628, 20.887], [1.936, 1.239, 22.585], [0.251, 4.033, 19.457], [0.126, 5.395, 20.999], [3.873, 5.324, 20.764], [5.439, 3.96, 22.785], [1.893, 2.823, 18.935], [8.94, 3.963, 22.789], [5.421, 6.714, 20.54], [7.146, 7.918, 20.347], [3.689, 1.192, 24.54], [0.188, 6.444, 24.55], [3.691, 10.324, 23.069], [7.316, 2.127, 16.282], [7.189, 6.443, 24.545], [1.94, 3.963, 22.784], [10.385, 7.807, 20.295], [7.203, 0.025, 20.916], [0.25, 0.074, 20.905], [5.492, 1.489, 20.441], [0.192, 3.633, 24.598], [8.082, 8.294, 18.051], [5.439, 7.739, 24.175], [0.188, 10.326, 23.07], [8.679, 3.276, 16.96], [7.188, 3.633, 24.6], [1.765, 3.734, 14.614], [0.188, 8.887, 24.598], [8.937, 1.239, 22.588], [4.914, 2.431, 18.697], [3.547, 3.924, 19.234], [10.026, 2.334, 15.866], [8.884, 10.412, 19.076], [8.89, 1.516, 20.465], [8.792, 6.438, 20.371], [8.938, 7.739, 24.176], [8.94, 6.49, 22.591], [3.69, 6.443, 24.547], [5.438, 2.488, 24.175], [5.437, 1.238, 22.589], [0.189, 1.193, 24.542], [1.973, 1.465, 20.52], [7.187, 8.884, 24.6], [3.508, 9.383, 17.104], [5.437, 6.486, 22.592], [7.358, 9.684, 15.711], [8.939, 2.488, 24.174], [1.938, 7.74, 24.179], [0.321, 8.874, 17.091], [3.731, 7.894, 20.821], [0.19, 5.078, 23.076], [5.44, 9.21, 22.783], [3.69, 5.077, 23.074], [7.19, 1.192, 24.546], [0.294, 9.421, 19.186], [7.19, 5.075, 23.073], [1.938, 6.49, 22.594], [1.939, 2.488, 24.171], [7.19, 10.326, 23.072], [3.689, 3.634, 24.599], [1.954, 9.173, 14.799], [2.018, 8.633, 16.499], [3.664, 4.984, 14.084], [1.998, 0.079, 19.015], [8.788, 4.919, 15.846], [1.227, 2.24, 15.245], [7.058, 5.46, 20.905], [7.847, 7.119, 14.929], [6.721, 2.499, 13.198], [8.303, 0.934, 14.362], [4.151, 6.533, 17.097], [9.198, 5.242, 18.831], [5.717, 8.499, 14.036], [4.674, 1.216, 16.689], [4.791, 7.345, 18.559], [9.428, 2.6, 18.685], [2.479, 6.924, 16.513], [3.695, 2.615, 20.848], [5.708, 10.164, 18.913], [7.347, 9.417, 19.356], [1.871, 5.314, 19.124], [4.763, 2.978, 14.929]]}, "structure_after_r2SCAN": {"cell_angstrom": [10.5, 10.5, 30.0], "elements": "Si O O O O Si Si O O O Si O Si O O Si Si O Si Si O O O O O O O Si O O Si O O O O O O O Si O Si Si O O Si O Si O O O O Si O O O O Si O O O Si O O Si O O Si O O Si Si Si O O O O Hf O O Hf Hf O O O O O Hf O O O O O Hf O O O Hf O O O O O O Hf O O Hf Hf Hf O O O O O Hf O O Hf Hf Hf O O Hf O O Hf O O O O Hf Hf O O Hf O Hf O Hf Hf O Hf Hf O O Ge Ac O O Ge O O O Ac Ge O Ac Ac O O O O O Ge O O", "tags": "1111101001001000110101010100110100111100100110101001001000011110010110111121112112111211121211222122111121221212211111122222212121221122221222221111111111111111111111", "positions_angstrom": [[6.911, 3.868, 12.393], [4.964, 6.443, 15.566], [1.569, 6.411, 12.259], [0.626, 9.337, 12.42], [7.994, 4.683, 13.302], [1.683, 9.349, 6.123], [9.108, 7.071, 9.772], [3.358, 4.165, 8.718], [4.925, 0.256, 5.88], [8.476, 8.497, 10.197], [9.61, 0.079, 6.307], [5.833, 0.377, 8.347], [3.138, 1.737, 11.464], [0.012, 7.313, 8.999], [5.95, 8.423, 5.551], [5.747, 9.278, 8.617], [8.446, 2.159, 10.211], [0.628, 0.811, 14.066], [7.364, 8.308, 6.395], [5.257, 1.904, 13.702], [2.105, 6.207, 7.966], [0.02, 4.298, 12.21], [8.967, 1.576, 6.129], [5.443, 0.376, 14.172], [4.511, 8.769, 7.672], [6.003, 9.226, 10.229], [7.072, 8.589, 7.978], [4.584, 9.181, 6.077], [8.06, 0.639, 10.711], [2.763, 0.247, 11.93], [1.116, 0.447, 8.428], [4.259, 2.224, 12.477], [8.209, 4.13, 6.819], [3.106, 8.949, 5.4], [10.014, 6.205, 13.857], [3.946, 7.235, 12.815], [7.591, 3.315, 10.996], [7.375, 9.399, 12.513], [8.014, 2.541, 7.051], [8.266, 6.064, 8.719], [0.661, 9.68, 14.025], [0.682, 6.831, 7.594], [0.907, 7.991, 6.516], [1.893, 2.735, 11.546], [7.499, 9.582, 10.929], [1.533, 2.036, 8.413], [0.663, 3.575, 10.931], [8.243, 2.182, 8.623], [1.283, 4.751, 9.969], [2.145, 10.183, 7.434], [6.48, 2.259, 6.643], [1.685, 9.745, 11.267], [10.131, 0.107, 7.864], [10.202, 5.732, 6.938], [5.548, 4.654, 12.44], [7.892, 6.78, 6.226], [8.597, 5.654, 7.17], [3.987, 2.076, 7.453], [8.492, 9.428, 5.987], [9.5, 6.424, 11.208], [8.63, 5.576, 14.484], [3.519, 6.218, 10.412], [10.028, 2.532, 10.413], [5.31, 1.259, 7.084], [0.48, 10.253, 5.429], [3.657, 1.796, 9.946], [3.064, 2.584, 8.651], [1.081, 10.429, 9.952], [2.489, 8.441, 10.813], [2.675, 5.5, 9.286], [2.904, 7.126, 11.633], [0.019, 5.899, 12.352], [7.111, 2.102, 20.494], [3.684, -0.314, 20.838], [1.854, 8.797, 22.76], [2.411, 1.228, 16.222], [8.693, 8.241, 16.17], [9.747, 9.236, 14.669], [8.853, 8.797, 22.759], [3.601, 8.868, 19.238], [1.782, 6.358, 20.441], [3.604, 8.47, 24.573], [1.908, 7.73, 19.003], [4.169, 4.567, 17.589], [0.107, 2.219, 20.898], [1.85, 0.824, 22.559], [0.182, 3.6, 19.461], [0.022, 4.98, 20.971], [3.798, 4.922, 20.735], [5.353, 3.545, 22.759], [1.813, 2.428, 18.939], [8.854, 3.548, 22.762], [5.331, 6.321, 20.514], [7.069, 7.509, 20.304], [3.603, 0.778, 24.513], [0.102, 6.03, 24.524], [3.605, 9.909, 23.042], [7.299, 2.028, 16.296], [7.104, 6.028, 24.518], [1.855, 3.548, 22.757], [10.292, 7.387, 20.254], [7.14, -0.395, 20.892], [0.156, -0.339, 20.893], [5.414, 1.092, 20.415], [0.106, 3.219, 24.572], [8.005, 7.936, 18.016], [5.353, 7.324, 24.149], [0.102, 9.911, 23.043], [8.66, 3.146, 17.013], [7.102, 3.219, 24.574], [1.735, 3.515, 14.594], [0.103, 8.472, 24.572], [8.851, 0.825, 22.562], [4.866, 2.078, 18.702], [3.475, 3.537, 19.203], [10.052, 2.217, 15.964], [8.814, 10.026, 19.045], [8.812, 1.117, 20.436], [8.704, 6.022, 20.328], [8.853, 7.325, 24.15], [8.855, 6.076, 22.565], [3.605, 6.028, 24.521], [5.353, 2.073, 24.148], [5.351, 0.824, 22.562], [0.103, 0.778, 24.515], [1.901, 1.065, 20.499], [7.102, 8.47, 24.573], [3.432, 9.075, 17.1], [5.351, 6.072, 22.565], [7.323, 9.514, 15.755], [8.854, 2.073, 24.148], [1.852, 7.326, 24.153], [0.276, 8.54, 17.064], [3.659, 7.501, 20.808], [0.104, 4.663, 23.05], [5.354, 8.795, 22.757], [3.604, 4.662, 23.048], [7.104, 0.777, 24.52], [0.213, 9.022, 19.168], [7.104, 4.66, 23.047], [1.852, 6.076, 22.568], [1.854, 2.073, 24.145], [7.105, 9.911, 23.046], [3.603, 3.219, 24.573], [1.884, 8.906, 14.763], [1.973, 8.324, 16.443], [3.629, 4.802, 14.057], [1.901, -0.316, 19.013], [8.815, 4.781, 15.85], [1.232, 2.044, 15.295], [6.979, 5.061, 20.879], [7.813, 6.947, 14.884], [6.746, 2.39, 13.179], [8.312, 0.8, 14.376], [4.136, 6.234, 17.08], [9.092, 4.808, 18.775], [5.765, 8.298, 14.017], [4.744, 0.923, 16.63], [4.744, 7.048, 18.549], [9.322, 2.221, 18.705], [2.46, 6.619, 16.472], [3.608, 2.222, 20.834], [5.637, 9.804, 18.904], [7.269, 9.024, 19.32], [1.778, 4.92, 19.108], [4.757, 2.798, 14.926]]}, "run_times": ["melt and quench of 2 cells with the learned potential PET-MAD, 64 runs (166 atoms): 2,563 to 6,130 s each on 4 vCPUs (AMD EPYC, Intel Xeon).", "r²SCAN relaxation, 128 runs (166 atoms): 280 to 3,673 s each on 16 vCPUs (AMD EPYC, Intel Xeon).", "HSE06 single point, 4 runs (166 atoms): 729 to 1,142 s each on 16 vCPUs (AMD EPYC)."]}